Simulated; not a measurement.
{"formula": "MgPd4Sn2", "space_group": "R-3m", "property": "orbital make-up of the electronic states", "method": {"name": "r²SCAN, with Löwdin's projections of the states", "program": "our DFT code", "known_error": "In our tests on 61 crystals, our DFT code and VASP agreed within 0.05 eV on a centre and 1 point on a share nine times in ten, but another choice of orbitals often changes a share by 10 to 60% of itself, and typically moves a centre by 0.1 eV, or by 0.3 for an early metal's d and 0.7 for a metal's p."}, "notes": ["Our DFT code projects the states on free atoms' orbitals, made orthogonal by Löwdin's method, and our own script averages over energy, so counts and shares are approximate.", "A shell's centre is the mean energy of the middle 80% of its filled states, over all its element's atoms, and its marks are the means around their 10% and 90% points. Its count includes its share of the bonds, so a formally empty shell has one too.", "Energies are from the Fermi level, and states are counted down to −12 eV, or −17 for Sn 5s and Sn 5p. A shell may have gaps between its marks, so its centre is a mean and needn't be a level. Weight in a distant band can pull a mark far out, and the centre too.", "Densities of states are of both spins, and are converged to about 5%, except beside narrow peaks and in dips. Those at the Fermi level are averaged over about 0.1 eV, so beside a steep edge they take in its tail.", "The rest of the states lies in shells that aren't named, such as most elements' outer s, or in no orbital, as between the atoms. Most metals' empty p shells aren't projected on, so their neighbours' counts and shares take in part of that weight.", "These states are calculated without spin–orbit coupling, which would split Sn 5p."], "values": {"filled_shells": {"Pd 4d": {"electrons_per_atom": 9.4, "centre_eV": -3.23, "lower_mark_eV": -4.8, "upper_mark_eV": -1.9}, "Sn 5s": {"electrons_per_atom": 1.4, "centre_eV": -8.09, "lower_mark_eV": -9.4, "upper_mark_eV": -2.3}, "Sn 5p": {"electrons_per_atom": 2.8, "centre_eV": -3.57, "lower_mark_eV": -5.6, "upper_mark_eV": -0.5}}, "states_at_the_fermi_level_per_eV_per_atom": 0.43, "mean_states_per_eV_per_atom_in_ranges_from_the_fermi_level": {"−1.5 to 0 eV": 0.38, "−0.3 to 0 eV": 0.48, "0 to 0.3 eV": 0.38, "0 to 1.5 eV": 0.34}, "shares_at_the_fermi_level_percent": {"Pd 4d": 39, "Sn 5p": 38, "Sn 5s": 6, "the rest": 17}, "states_at_the_fermi_level_per_eV_per_atom_of_its_element": {"Pd 4d": 0.29, "Sn 5s": 0.092, "Sn 5p": 0.57}}, "structure": {"cell": {"a": 4.46, "c": 21.886}, "sites": [["Mg", "3a", 0, 0, 0], ["Pd", "6c", 0, 0, 0.1246], ["Pd", "6c", 0, 0, 0.3755], ["Sn", "6c", 0, 0, 0.2469]], "relaxed_in": "r²SCAN", "starting_structure": "a calculated one from the Alexandria database"}, "ground_state": {"method": "r²SCAN", "program": "our DFT code", "energy_above_hull_meV_per_atom": 86, "magnetic_order": "none"}, "notes_on_the_results": {"notes": ["Within 1.5 eV of the Fermi level the density of states, per eV and atom and averaged over about 0.1 eV, is highest (0.65) at −0.60 eV. It stays above half of that from −0.78 to +0.28 eV. Within 1.5 eV of the Fermi level it is lowest (0.19) at −1.05 eV."]}, "run_times": {"this_property": ["Our DFT code, r²SCAN single point with density of states (7 atoms, 9×9×9 k-mesh, 17×17×17 k-mesh for the density of states): 31 s on 16 vCPUs (Intel Xeon)."]}}